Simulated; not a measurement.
{"formula": "LaY3Ga2", "space_group": "Pmc2_1", "property": "Bader charges", "method": {"name": "r²SCAN, with Bader's analysis of the density", "program": "our DFT code", "known_error": "In our tests on over 100 crystals, our DFT code's and VASP's mean charges of an element differed by 0.01 e in the median, and by about 0.3 e at most, in perchlorates, where our DFT code's match a calculation with all the electrons."}, "notes": ["Sites are numbered by element in the order of the structure's list, and are given only where an element's atoms differ by 0.05 e or more.", "A Bader charge is not an oxidation state: in a salt it's usually smaller, and in an alloy it also counts how the atoms share the space.", "Our own script averages the atoms' charges, and gives any maximum of the density on a bond between two like atoms of a non-metal or metalloid to those atoms.", "Electrons between the atoms, as in an electride, count as an atom's unless the density has a maximum there.", "The remaining notes are on the crystal's structure and ground state.", "r²SCAN can give a metal moments that are too large, or that the real one lacks, and can choose the wrong order."], "caution": "The crystal's structure or ground state is in some doubt; see the notes after the results.", "values": {"mean_charges_e": {"La": 1.06, "Y": 1.25, "Ga": -2.41}, "charges_of_unlike_sites_e": {"Y1": 1.24, "Y2": 1.23, "Y3": 1.3, "Ga1": -2.49, "Ga2": -2.33}, "mean_basin_volumes_Å3": {"La": 28.0, "Y": 20.9, "Ga": 38.7}}, "structure": {"cell": {"a": 4.651, "b": 8.962, "c": 8.067}, "sites": [["La", "2a", 0, 0.0856, 0], ["Y", "2a", 0, 0.3299, 0.3791], ["Y", "2b", 0.5, 0.1837, 0.668], ["Y", "2b", 0.5, 0.4162, 0.0517], ["Ga", "2a", 0, 0.3688, 0.7513], ["Ga", "2b", 0.5, 0.1351, 0.2877]], "relaxed_in": "r²SCAN", "starting_structure": "a calculated one from the Alexandria database"}, "ground_state": {"method": "r²SCAN", "program": "our DFT code", "energy_above_hull_meV_per_atom": 31, "magnetic_order": "ferromagnetic"}, "notes_on_the_results": {"notes": ["The remaining notes are on the crystal's structure and ground state.", "The crystal's relaxation moved far from the starting structure."]}, "run_times": {"this_property": ["Our DFT code, r²SCAN single point with Bader charges (12 atoms, 280 k-points, spin-polarised): 1.9 min on 16 vCPUs (AMD EPYC)."]}}